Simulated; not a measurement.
{"step": "BHOC(CH3)(CHC(CH3)(O))* → BOC(CH3)(CHC(CH3)(O))* + H*", "face": "Rh(211)", "about": "Part of a network of reactions for the thermal atomic layer deposition of Rh on itself. The slab was cut from the crystal at rev-vdW-DF2's lattice (a = 3.811 Å), and is 8.4 Å thick, with its lowest 50% of atoms held. It has (111) terraces three atoms wide, between (100) steps. In rev-vdW-DF2's tests of this slab with Cl, CO and an adatom, a finer k-mesh than the energies' moved an energy of adsorption by up to 0.02 eV (1.3%), a wider cell (where the site was the same) by 0.006 eV (0.4%), and more held layers by 0.03 eV (1.7%), where the percentages are of those energies' mean size. The clean slab has no moment in rev-vdW-DF2, but r²SCAN+rVV10 has a magnetic state that is 2 meV an atom lower, which isn't used.", "method": "Plane-wave PAW DFT in our DFT code. rev-vdW-DF2 made the structures and vibrations, from starts that learned potentials proposed, and r²SCAN+rVV10, optB88-vdW and RPBE are single points on those structures. optB88-vdW is close kin to rev-vdW-DF2, so their agreement shows little, and RPBE has no dispersion, so it binds large fragments too weakly. A star marks what is adsorbed. Each fragment is alone in its cell on a clean face, where a film that grows is crowded and rough. Energies are electronic, with no zero-point energy unless they say so. The slab is Rh72, with its lowest 36 atoms held, in a cell of 1.07 nm² by 25 Å, with a dipole correction. Its k-mesh is 2×2 shifted for structures and 3×3 for energies, which are extrapolated from a Gaussian smearing of 0.2 eV. Each energy had a search for lower electronic states. rev-vdW-DF2's also tested for a magnet, and the other methods have spin only where it found one. Wavenumbers are with the slab held still, so by the reduced mass the stretch of a bond to one of its atoms is too low, by up to about half where that atom is much the lighter. Reactants and products are each at their lowest found, and apart, from runs that aren't among those timed here. Atoms count as bonded within 1.22 times the sum of their covalent radii plus 0.1 Å, and hollows of different stacking aren't told apart.", "search": "The learned potential PET-MAD began 18 scans and 40 guesses with the bonds half made, and refined the lowest, which it also tried at 24 other places. Another learned potential climbed from 32 copies of the lowest tops. DFT tried 4 of the lowest paths, and a lower one may exist. Moves between sites and conformers are taken to be faster than the step. One calculator jumped between all these structures, which is the likely cause of any warning on its trajectory's energy.", "known_errors": ["Against 15 barriers of small molecules on Ru, Rh, Ir and NiAl, derived from measurements (three are those of functionals that match molecular beams, one of them RPBE), the mean absolute error was 0.41 eV (46% of the mean size) in rev-vdW-DF2, 0.50 (55%) in r²SCAN+rVV10, 0.35 (39%) in optB88-vdW and 0.16 (18%) in RPBE. On average rev-vdW-DF2 put the 7 from the gas 0.56 eV (77%) too low, the 5 splittings on the surface 0.29 eV (31%) too low and the 3 recombinations 0.28 eV (22%) too high. In rev-vdW-DF2, 29 differences between them of over 0.2 eV (0.87 on average) were 58% off, and 86% had the right sign. So rev-vdW-DF2 missed our pass mark (0.2 eV and 25%, with differences under 50% off and 85% right in sign). RPBE met it. Trends between faces are barely tested. No measured case had a halogen, a precursor or a large ligand, or was on Mo or a silicide.", "A random 162 steps were searched again on PET-MAD alone, about three times as hard and from another seed. In rev-vdW-DF2 its top was over 0.1 eV lower (about 14% of a typical barrier) in 24, and that much higher in 11. Only 10 of the lower ones were converged saddles that lead to the products, and those were at most 0.5 eV lower.", "As a test of the program alone, VASP made r²SCAN+rVV10 single points on the same structures for 1099 steps of smaller fragments without spin. Its barriers differed from our DFT code's by a mean 0.004 eV (0.6% of their mean size), and by at most 0.03."], "outcome": "The top is a saddle that was converged on DFT's forces, with a negative curvature along its mode. DFT relaxations from its two sides gave the structures before and after it. Those could stop at 0.05 eV/Å, so either may be a shelf and no true minimum. The B–H distance is already 1.53 Å in the minimum before this saddle, as such a bond is stretched in the reactant too.", "top_above_the_reactants_eV": {"rev-vdW-DF2": 0.0, "r²SCAN+rVV10": 0.0, "optB88-vdW": 0.0, "RPBE": 0.0, "range": "0.00 eV, of values near zero (0.00 eV without RPBE)"}, "reaction_energy_eV": {"rev-vdW-DF2": -0.85, "r²SCAN+rVV10": -0.96, "optB88-vdW": -0.82, "RPBE": -0.67, "range": "0.29 eV, 35% of their mean size (0.14 eV without RPBE)", "signs": "agree"}, "rates": {"about": "By transition-state theory, at kT/h over the highest in free energy of the top and the two sides, with no tunnelling, diffusion or count of equivalent paths. Where two fragments meet, a constant is per site, and is to be multiplied by both coverages. The adsorbate's atoms vibrate harmonically on a rigid slab, with imaginary modes and those under 50 cm⁻¹ raised to that, which understates the entropy of what is loosely bound.", "°C": [200, 300, 400], "forward": {"rev-vdW-DF2_zero_point_change_to_the_top_eV": -0.02, "rev-vdW-DF2_prefactor_over_the_top_at_300_°C_per_s": "4.3e+12", "log10_rate_constant_per_s": {"rev-vdW-DF2": [12.8, 12.8, 12.8], "r²SCAN+rVV10": [12.8, 12.8, 12.8], "optB88-vdW": [12.8, 12.8, 12.8], "RPBE": [12.8, 12.8, 12.8], "range": [0.0, 0.0, 0.0], "range_without_RPBE": [0.0, 0.0, 0.0]}}, "backward": {"rev-vdW-DF2_zero_point_change_to_the_top_eV": -0.05, "rev-vdW-DF2_prefactor_over_the_top_at_300_°C_per_s": "1.5e+13", "log10_rate_constant_per_s": {"rev-vdW-DF2": [4.7, 6.2, 7.3], "r²SCAN+rVV10": [3.5, 5.2, 6.5], "optB88-vdW": [5.0, 6.4, 7.5], "RPBE": [6.6, 7.8, 8.6], "range": [3.1, 2.6, 2.1], "range_without_RPBE": [1.5, 1.2, 1.0]}}}, "in_rev-vdW-DF2": {"apart": {"BHOC(CH3)(CHC(CH3)(O))*": "B to 3 Rh; H to 2 Rh; C to 1 Rh (×3); O to 1 Rh", "BOC(CH3)(CHC(CH3)(O))*": "B to 4 Rh; C to 1 Rh (×3); O to 2 Rh", "H*": "H to 2 Rh"}, "along_the_path": {"before": {"eV_against_the_top_on_the_structures_mesh": 0.0, "parting_B1–H2_Å": 1.53, "bonded": "B to 3 Rh; H to 2 Rh; C to 1 Rh (×3); O to 1 Rh"}, "top": {"eV_against_the_top_on_the_structures_mesh": 0.0, "parting_B1–H2_Å": 1.65, "bonded": "B to 3 Rh; H to 2 Rh; C to 1 Rh (×3); O to 1 Rh"}, "after": {"eV_against_the_top_on_the_structures_mesh": -0.45, "parting_B1–H2_Å": 3.34, "bonded": "B to 2 Rh; H to 2 Rh; C to 1 Rh (×3); O to 1 Rh"}}, "at_the_top": {"bonds_to_the_slab_Å": {"B1–Rh(s)": [2.05, 2.18, 2.58], "H2–Rh(s)": [1.82, 1.84], "C4–Rh(s)": [2.14], "C9–Rh(s)": [2.18], "C11–Rh(s)": [2.26], "O16–Rh(s)": [2.0]}, "own_bonds_Å": {"B1–O3": 1.38, "O3–C4": 1.48, "C4–C5": 1.51, "C4–C9": 1.5, "C9–C11": 1.44, "C11–C12": 1.51, "C11–O16": 1.33}, "bader_charge_e": -0.37, "bader_charges_e": {"B1": 1.06, "O3": -1.28, "C4": 0.31, "C5": 0.03, "C9": -0.1, "C11": 0.6, "C12": 0.03, "O16": -1.01}, "work_function_eV": {"clean": 5.15, "with_it": 4.76}, "d_band_centre_of_the_bonded_atoms_when_clean_eV": -1.71, "largest_move_of_a_slab_atom_Å": 0.17, "wavenumbers_cm-1": "179i 83 98 105 132 170 181 212 249 280 296 304 332 351 403 462 479 501 582 585 706 755 798 858 905 972 987 992 1027 1107 1152 1165 1196 1271 1336 1347 1362 1409 1411 1413 1430 2900 2931 2960 2996 3019 3031 3036", "structure_Å": "B1 0.00 0.00 0.42; H2 -1.45 0.79 0.43; O3 0.76 0.58 1.42; C4 2.24 0.55 1.39; C5 2.72 -0.63 2.21; H6 2.37 -1.57 1.76; H7 2.29 -0.55 3.23; H8 3.81 -0.64 2.27; C9 2.68 1.92 1.82; H10 1.88 2.52 2.27; C11 4.02 2.31 2.16; C12 4.26 3.52 3.03; H13 4.49 3.17 4.06; H14 3.39 4.18 3.07; H15 5.14 4.08 2.66; O16 5.07 1.52 2.00; Rh(s) -1.34 1.36 -1.31; Rh(s) 0.74 -0.37 -1.45; Rh(s) -0.64 -2.04 0.02; Rh(s) -2.75 -0.43 0.05; Rh(s) 3.08 0.45 -0.57; Rh(s) 3.44 2.98 0.08; Rh(s) 5.57 1.31 0.08"}}, "run_times": ["a search for a fragment's poses with the learned potential PET-MAD (88 atoms): 838 s on 16 vCPUs (AMD EPYC).", "a search for a step's saddles with the learned potential PET-MAD (88 atoms): 625 s on 16 vCPUs (AMD EPYC).", "rev-vdW-DF2 search for a saddle and its ends in our DFT code, with the learned potential PET-MAD choosing the steps, 5 runs (88 atoms): 471 to 2,348 s each on 16 vCPUs (AMD EPYC, Intel Xeon).", "rev-vdW-DF2 relaxation of a slab in our DFT code (72 atoms): 34 s on 16 vCPUs (AMD EPYC).", "rev-vdW-DF2 single point on a slab in our DFT code, with a search for lower electronic states, 3 runs (72 to 88 atoms): 25 to 363 s each on 16 vCPUs (AMD EPYC).", "r²SCAN+rVV10 single point on a slab in our DFT code, with a search for lower electronic states, 2 runs (72 to 88 atoms): 122 to 204 s each on 16 vCPUs (AMD EPYC).", "optB88-vdW single point on a slab in our DFT code, with a search for lower electronic states, 2 runs (72 to 88 atoms): 38 to 79 s each on 16 vCPUs (AMD EPYC, Intel Xeon).", "RPBE single point on a slab in our DFT code, with a search for lower electronic states, 2 runs (72 to 88 atoms): 29 to 105 s each on 16 vCPUs (AMD EPYC, Intel Xeon).", "searches for saddles and their ends with a learned potential, and not DFT (88 atoms): 30 s on one shared H100.", "rev-vdW-DF2 force constants of an adsorbate by finite differences in our DFT code, 3 runs (88 atoms): 715 to 1,040 s each on 16 vCPUs (AMD EPYC, Intel Xeon)."]}